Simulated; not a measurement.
{"formula": "Cs2TaNiS4", "space_group": "Fddd", "property": "magnetic ground state among collinear orders", "method": {"name": "r²SCAN+rVV10", "program": "dft", "known_error": "On insulators without a U in our tests, it told rightly whether a magnet has a net moment or is an antiferromagnet in 124 of 135, missed measured ordered moments by 0.4 μB on average, and gave an order to 9 of 22 that really have none. Its competing phases and elements may have used any of our builds. Put on one zero, their energies agreed within 0.13 meV per atom in nine of ten, but about one magnetic run in fifty ended in another state."}, "notes": ["The moments are spins alone, and a site's is that within a sphere whose radius is about 0.4 of its atom's shortest bond.", "The values with spin–orbit coupling rest on a further run, with no atom moved and the spins started along c. All the others leave it out.", "r²SCAN's large moments can open a gap in a chalcogenide or pnictide of Fe, Co or Ni that is really a metal, as FeSe is, though a real gap may also be over twice as wide."], "caution": "Some of these results are doubtful; see the notes after them.", "values": {"magnetic_order": "antiferromagnetic", "kind_of_order_is_decided_in_this_method": true, "net_moment_μB_per_formula_unit": 0.0, "site_moments_μB": {"Ni": [0.79, -0.79], "S": [0.04, -0.04]}, "with_spin_orbit": {"sizes_of_spin_moments_μB": {"Ni": 0.79}}, "without_it_on_the_same_k_points": {"sizes_of_spin_moments_μB": {"Ni": 0.79}}, "list_of_orders": [{"order": "the ground state's order (spins opposed in none of the Ni–Ni pairs at 5.57 Å and all at 7.11 Å)", "energy_meV_per_magnetic_atom": -3.6}, {"order": "spins opposed in all of the Ni–Ni pairs at 5.57 Å and 1/4 at 7.11 Å", "energy_meV_per_magnetic_atom": -1.6}, {"order": "spins opposed in none of the Ni–Ni pairs at 5.57 Å and half at 7.11 Å", "energy_meV_per_magnetic_atom": -1.5}, {"order": "parallel spins", "energy_meV_per_magnetic_atom": 0}]}, "structure": {"origin_choice": 2, "cell": {"a": 5.574, "b": 14.12, "c": 24.028}, "sites": [["Cs", "16g", 0.125, 0.125, 0.3005], ["Ni", "8a", 0.125, 0.125, 0.125], ["Ta", "8b", 0.125, 0.125, 0.625], ["S", "32h", 0.1235, 0.2806, 0.4259]], "relaxed_in": "r²SCAN+rVV10", "starting_structure": "a calculated one from the Alexandria database"}, "ground_state": {"method": "r²SCAN+rVV10", "program": "dft", "energy_above_hull_meV_per_atom": 9}, "notes_on_the_results": {"notes": ["By their coarse meshes of k-points, the list's energies can be several meV off.", "Spins are parallel out to 5.57 Å, and opposed in all of the Ni–Ni pairs at 7.11 Å and in none at 7.59 Å. The spins form alternating (001) layers, 6.0 Å apart.", "This is the lowest state found from six collinear starts. The list's distances and energies, per Ni, are from rougher runs with fewer k-points, on the structure relaxed from parallel spins. With the full k-points, and relaxed only where that promised a gain, this state lies 3.6 meV per Ni below parallel spins. Relaxing this order promised next to no gain, so its structure is the one to which the parallel start relaxed. The list leaves out further states, from +0.3 up."]}}